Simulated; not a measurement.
{"formula": "LiAuSb", "space_group": "F-43m", "property": "plasma frequency and Fermi velocity", "method": {"name": "r²SCAN", "program": "The DFT code and BoltzTraP2 26.3.1", "known_error": "In our tests on 28 metals, its plasma frequencies missed the measured ones by 13% in the median and were mostly too high, most of all in the magnets Fe and FeSn, at 1.7 and 2.6 times the measured."}, "notes": ["BoltzTraP2 interpolated the bands from 120 irreducible k-points. The sums over the Fermi surface are at 300 K, without spin–orbit coupling. The plasma frequency is Drude's, unscreened. All electrons are taken to have one mean free path λ, which isn't calculated. Correlations that make electrons heavier are left out."], "caution": "The crystal's structure or ground state is in some doubt; see the notes after the results.", "structure": {"cell": {"a": 6.374}, "sites": [["Li", "4a", 0, 0, 0], ["Au", "4b", 0.5, 0.5, 0.5], ["Sb", "4c", 0.25, 0.25, 0.25]], "relaxed_in": "r²SCAN", "starting_structure": "a calculated one from the Materials Project"}, "values": {"plasma_frequency_eV": 6.21, "rms_fermi_velocity_1e5_m_per_s": 8.9, "resistivity_times_mean_free_path_1e-16_ohm_m2": 11.7}, "ground_state": {"method": "r²SCAN", "program": "dft", "energy_above_hull_meV_per_atom": 157, "magnetic_order": "none"}, "notes_on_the_results": {"notes": ["On their own k-mesh, these sums have 0.40 states per eV and atom at the Fermi level.", "The remaining notes are on the crystal's structure and ground state.", "The crystal lies 157 meV per atom above another structure of this formula, one from Alexandria in space group F-43m too but with its atoms arranged differently."]}, "run_times": {"this_property": ["r²SCAN single point with band energies, 3 runs (3 atoms, 9×9×9 k-mesh): from 6 s (bands at 47 k-points) to 11 s (bands at 320 k-points) on 4 vCPUs (AMD EPYC), summing to 26 s.", "BoltzTraP2, band interpolation and Boltzmann transport, 2 runs (3 atoms, 3 bands): 5 s (47 irreducible k-points) and 5 s (120 irreducible k-points) on 4 vCPUs (AMD EPYC).", "Together these used 2.4 vCPU-minutes."]}}